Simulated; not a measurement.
{"material": "amorphous Ga₈₃Zr₁₇ oxide", "nominal_atomic_percent": {"Ga": 32.11, "O": 61.32, "Zr": 6.58}, "how_its_cells_were_made": "The learned potential PET-MAD-S 1.6 cooled 6 melts of about 100 atoms (starting temperature 2800 to 3200 K) at 61 to 71 K/ps, with its pressure corrected to DFT's, to 45% of their starting temperature, and then to 300 K in a few ps. VASP, in r²SCAN+rVV10 without spin, then relaxed each glass's atoms and volume at 0 K. Springs kept the hot anions from pairing. So fast a quench leaves more disorder than a real glass has, and the composition may really crystallise or unmix.", "cells": 6, "density": {"method": "The volume that VASP's r²SCAN+rVV10 gave after the learned potential's quench.", "known_error": "It was 4% from the measured density (root mean square) in 45 oxide glasses and dense films.", "g_per_cm3": 5.26}, "thermal_conductivity": {"method": "Calculated by the harmonic theory of Allen and Feldman, in r²SCAN+rVV10 without spin, by our plane-wave PAW DFT code. That relaxed each cell's atoms again at its volume, to 0.003 eV/Å, and found its force constants by perturbation theory, at 500 eV and Γ. They were interpolated to 4×4×4 wavevectors, with the long-ranged forces of the Born charges. A mode's diffusivity sums its couplings to the others by the heat flux, and we gave that sum's delta function a Gaussian's standard deviation of 1.1 meV, which is four spacings of the lower half of the modes. The modes have Bose–Einstein statistics, and the structure is frozen at every temperature. Anharmonicity, the long free paths of sound waves, any electrons' heat and a film's interfaces are left out.", "known_error": "It usually reads low, and it failed its check on films. For about 55 bulk oxide glasses at room temperature, it gave a median 0.8 of the measured value, and 0.65 to 1.1 for eight in ten. About a quarter of those were measured as diffusivities, which we multiplied by our own heat capacities. For 19 oxide and nitride films the median was 0.8 too, but that range was 0.5 to 1.6, and it predicted the changes between one laboratory's films no better than assuming none. In–Zn and In–Ga–Zn oxides read 0.45 to 0.75, and no oxide of Hf or Zr could be checked. Other temperatures are nearly unchecked, and the cold values can be much lower still, as Si₃N₄'s was at 100 K.", "numerical_tests": "In tests on three to fourteen oxide cells each, other k-points, a higher cutoff or HSE06 moved the value at 300 K by under 2%. Twice the atoms moved Al₂O₃'s by 2%, and SiO₂'s by −1 ± 8%. VASP's force constants, with our own sum, agreed within 3% in two cells.", "cautions": ["Some of these results are doubtful; see the notes after them."], "at_300_k_w_per_m_k": 0.94, "its_standard_error_over_the_cells": 0.02, "by_cell_at_300_k_w_per_m_k": {"1": 0.894, "2": 1.0, "3": 0.955, "4": 0.935, "5": 0.932, "6": 0.921}, "thermal_diffusivity_at_300_k_mm2_per_s": 0.368, "by_temperature_w_per_m_k": {"100 K": 0.496, "150 K": 0.676, "200 K": 0.797, "250 K": 0.881, "300 K": 0.94, "400 K": 1.01, "500 K": 1.05, "600 K": 1.08}, "notes_on_the_results": {"cautions": ["In cell 1, some interpolated modes away from Γ are imaginary, and are left out."]}}, "minimum_thermal_conductivity": {"method": "Cahill and Pohl's formula, for comparison, with the speeds of sound from Voigt's averages of VASP's r²SCAN+rVV10 elastic constants. For those a learned potential proposed how the ions follow a strain.", "known_error": "For about 75 oxides and nitrides, the value at 300 K was a median 1.0 times the measured one, and 0.7 to 1.6 for eight in ten. Such cells' Young's moduli average about a fifth under the measured ones, so the speeds are probably a tenth low.", "longitudinal_and_transverse_speeds_km_per_s": [5.62, 2.92], "at_300_k_w_per_m_k": 1.1, "at_high_temperature_w_per_m_k": 1.2}, "thermodynamics": {"method": "Our harmonic sums over the same r²SCAN+rVV10 modes of our DFT code, at constant volume.", "known_error": "They weren't checked against measurements. They leave out anharmonicity, expansion, the glass transition and the configurational entropy.", "heat_capacity_j_per_g_k": {"100 K": 0.198, "150 K": 0.3, "200 K": 0.38, "250 K": 0.441, "300 K": 0.486, "400 K": 0.544, "500 K": 0.578, "600 K": 0.599}, "vibrational_entropy_at_300_k_j_per_k_and_mole_of_atoms": 19.0, "zero_point_energy_mev_per_atom": 70.6}, "vibrations": {"method": "Our sums over the same harmonic r²SCAN+rVV10 modes and Allen–Feldman diffusivities of our DFT code, with the cells pooled. A participation ratio is 1 where all atoms share a mode's energy equally.", "known_error": "They weren't checked against measurements. In four cells of various glasses, VASP's wavenumbers agreed within about 5 cm⁻¹ (root mean square). So small a cell describes the lowest band poorly, and overstates a localised mode's participation ratio.", "columns": ["per cent of the modes", "their mean diffusivity in mm²/s", "per cent of the conductivity at 300 K", "their mean participation ratio at Γ", "per cent of the infrared intensity at Γ, by the Born charges of every cell"], "by_wavenumber_per_cm": {"0 to 50": [1.1, 1.235, 4.8, 0.17, 0.2], "50 to 100": [5.9, 0.596, 12.7, 0.32, 0.9], "100 to 150": [9.8, 0.493, 17.1, 0.37, 1.7], "150 to 200": [10.0, 0.445, 15.4, 0.41, 2.9], "200 to 250": [9.2, 0.409, 12.5, 0.44, 5.2], "250 to 300": [8.6, 0.356, 9.7, 0.45, 8.1], "300 to 350": [8.0, 0.299, 7.2, 0.44, 8.5], "350 to 400": [6.2, 0.238, 4.1, 0.37, 6.6], "400 to 450": [5.0, 0.204, 2.6, 0.26, 10.6], "450 to 500": [4.9, 0.211, 2.5, 0.24, 10.3], "500 to 550": [5.2, 0.227, 2.6, 0.23, 11.6], "550 to 600": [5.3, 0.241, 2.6, 0.24, 12.6], "600 to 650": [5.2, 0.228, 2.2, 0.22, 6.8], "650 to 700": [4.7, 0.24, 1.8, 0.22, 4.7], "700 to 750": [4.5, 0.205, 1.3, 0.18, 4.2], "750 to 800": [3.5, 0.136, 0.6, 0.11, 2.2], "800 to 850": [2.3, 0.094, 0.3, 0.06, 2.1], "850 to 900": [0.6, 0.07, 0.0, 0.04, 0.5], "900 to 950": [0.3, 0.031, 0.0, 0.02, 0.5]}}, "dielectric_response": {"method": "Perturbation theory in r²SCAN+rVV10 by our DFT code, on a shifted 2×2×2 mesh, with the ions' part from the harmonic modes at Γ. One soft mode can dominate that part in a cell, so these are medians over every cell.", "known_error": "These weren't themselves checked against measurements. In 356 oxide cells both constants were a median 2% above those of a method in VASP, whose static constant erred by about 25% against measured oxides. That one was 1.6 to 1.8 times too high for five of nine films with much La or Zr, and only 0.4 to 0.6 of the four highest measured constants, those of Nb₂O₅, SrTa₂O₆, LaLuO₃ and a bismuth borate.", "electronic_dielectric_constant": 3.75, "static_dielectric_constant": 14.4, "mean_born_charges_e": {"Ga": 3.01, "O": -2.1, "Zr": 4.88}}, "run_times": ["r²SCAN+rVV10 relaxation, perturbation theory with a field and Allen–Feldman sums in our DFT code, 6 runs (98 to 101 atoms): 481 to 632 s each on 16 vCPUs (AMD EPYC)."]}